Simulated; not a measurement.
{"formula": "ScMn2Ga4", "space_group": "I4/mmm", "property": "magnetic moments under pressure", "method": {"name": "r²SCAN, from cells of slightly less and more volume with the shape and atoms relaxed, at 0 K", "program": "dft", "known_error": "In our tests of r²SCAN on three strongly magnetic metals, the net moment's fall with pressure was within 12% of the measured one in two of them, but three times too small in YFe₂, and in 29 crystals whose d ln m/d ln V was 1 or more, another meta-GGA found no magnetic order in half, and typically differed by a factor of two in the rest."}, "notes": ["The remaining notes are on the crystal's structure and ground state.", "r²SCAN can give a metal moments that are too large, or that the real one lacks, and can choose the wrong order."], "values": {"log_moment_slope_with_log_volume": 0.82, "hydrostatic_bulk_modulus_GPa": 91.8}, "structure": {"cell": {"a": 6.474, "c": 5.206}, "sites": [["Sc", "2a", 0, 0, 0], ["Mn", "4d", 0, 0.5, 0.25], ["Ga", "8h", 0.3014, 0.3014, 0]], "relaxed_in": "r²SCAN", "starting_structure": "a calculated one from the Alexandria database"}, "ground_state": {"method": "r²SCAN", "program": "dft", "energy_above_hull_meV_per_atom": 21, "magnetic_order": "antiferromagnetic"}, "notes_on_the_results": {"notes": ["With 2% less and more volume (steps of 0.02 in ln V), and the shape and atoms relaxed, in the same magnetic order, the pressure changes by +1.92 and −1.76 GPa, which is a bulk modulus of 91.8 GPa. Each 1% of volume changes a by 0.32% and c by 0.35%.", "The integral of the spin density's size, which is 1.11 μB per atom, changes by −1.67% when squeezed and by +1.61% when stretched, so d ln m/d ln V is 0.82."]}, "run_times": {"this_property": ["r²SCAN relaxation in a fixed cell, 5 runs (14 atoms, 384 k-points, spin-polarised): from 11 s (1 step) to 32 s (2 steps) on 16 vCPUs, summing to 81 s."]}}